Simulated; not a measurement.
{"material": "amorphous Sc₀.₈Si₀.₂O₁.₆ on Si", "family": "amorphous insulators on silicon, germanium and other cubic channels", "design": {"channel": "Si", "host": "Sc", "guest": "Si", "share": 0.2, "nitrogen": 0}, "what": "one periodic stack of amorphous Sc₀.₈Si₀.₂O₁.₆ and Si(001), with two interfaces", "formula": "Sc36O88Si97", "method": "A stack is periodic, with two abrupt interfaces on Si(001), and has no native oxide, interlayer, hydrogen or fixed charge. The insulator has just enough extra anions to take the electrons of the faces' cut bonds. The insulator was melted and quenched between the faces by the learned potential PET-MAD, with every mass set to 25 u, under restraints that keep the channel whole, its back bonds free of anions, the anions apart and the film unpolarised. Then r²SCAN relaxed it for up to about eight steps at one k-point, with the channel's inner planes held, and lined up the two sides by the potentials at their atoms. The insulator's edges are medians over 6 cells of the glass alone, which PET-MAD quenched and r²SCAN relaxed. They are from PBE0 with 1/ε∞ of exact exchange, in one snapshot of PET-MAD's zero-point and 300 K vibrations. The channel's edges are HSE06's at r²SCAN's lattice, with the valence edge raised as spin–orbit coupling raises r²SCAN's. The code is our DFT code, but for the channel's lattice and spin–orbit shift and the glass's ε∞, which are VASP's.", "check_against_measurements": {"summary": "This method failed its check, against internal photoemission from one group on 12 channels and photoemission from seven groups on silicon. Between channels, a change in the insulator's conduction edge over the channel's valence edge was 0.68 eV off (root mean square), where 0.5 was allowed and predicting no change gives 0.70. A change of insulator was 0.69 eV off for electrons, against 0.64, and 0.87 for holes, against 0.92. Without silica, both were about twice as far off as predicting no change. Against internal photoemission, the conduction edges of insulators other than silica lay 0.5 eV too low on silicon, on average, and 0.5 eV too high on germanium. Barriers for holes were 0.7 eV too high on average, and Al₂O₃'s and HfO₂'s on silicon 0.9 to 2.3 eV too high. Nine of the alloy channels weren't compared, SiGe among them. The channel's gap, which the barrier for electrons subtracts, is unchecked, as are the density, the permittivity and the bonds.", "properties": {}}, "caveats": ["The potential feels no long-range field, and it sets where the ions near the interface end up, and so the interface's dipole. Melting eight pairs again in r²SCAN moved their mean barriers by up to 0.7 eV, and the standard errors leave that out.", "A stack has a gap if r²SCAN gives it over 0.3 eV at its one k-point. The others are averaged in, and the mean is unsound if they are the majority.", "By our own rule, a cell is partly crystallised if its cations' strongest Bragg peak is over half a perfect crystal's. Glassy ones have 0.15 to 0.4 of it, and some lie between.", "The hybrid's gaps of these glasses can miss those of real films by about 2 eV either way. Silica's is 9.9 eV against a measured 8.9 (Afanas'ev and Stesmans, 2000)."], "against_photoemission": "This very pair wasn't compared. In the check's Sc₂O₃ on Si, the insulator's conduction edge over the channel's valence edge is 0.33 eV below one group's measured value, and the barrier for holes is 0.51 eV above what follows from that group's gap of the insulator. This design may miss by another amount.", "this_stack": {"electron_barrier_ev": 2.009, "hole_barrier_ev": 3.361, "r2scan_gap_at_one_k_point_ev": 1.213}, "mean_of_all_stacks": {"electron_barrier_ev": 2.011, "hole_barrier_ev": 3.358, "percent_with_a_gap": 100.0}, "partly_crystallised": false, "strongest_bragg_peak_of_the_cations": 0.204, "mean_atom_of_the_channel_faces": {"bonds_to_insulator_anions": 2.0, "bonds_to_insulator_cations": 0.0, "bonds_along_the_face": 0.0, "share_with_under_four_bonds": 0.0}, "largest_force_left_ev_angstrom": 0.188, "quench_ps": 13.8, "structure_from_learned_potential": {"lattice_angstrom": [[10.88, 0.0, 0.0], [0.0, 10.88, 0.0], [0.0, 0.0, 31.139]], "sites_fractional": [["Si", 0.036, 0.0184, 0.4376], ["Si", 0.2341, 0.2339, 0.4386], ["Si", 0.977, 0.4803, 0.4349], ["Si", 0.2792, 0.77, 0.4352], ["Si", 0.4879, 0.9754, 0.441], ["Si", 0.7765, 0.2651, 0.436], ["Si", 0.5429, 0.5079, 0.4393], ["Si", 0.744, 0.7184, 0.4376], ["Si", 0.1267, 0.3733, 0.3941], ["Si", 0.3805, 0.123, 0.3968], ["Si", 0.1337, 0.874, 0.3921], ["Si", 0.3869, 0.6169, 0.3974], ["Si", 0.6354, 0.3706, 0.3915], ["Si", 0.8836, 0.1194, 0.3948], ["Si", 0.6304, 0.8682, 0.397], ["Si", 0.8755, 0.6195, 0.3895], ["Si", 0.0012, 0.2496, 0.3497], ["Si", 0.2554, 0.0043, 0.3495], ["Si", 0.0019, 0.7514, 0.3494], ["Si", 0.2533, 0.5006, 0.3517], ["Si", 0.4998, 0.2489, 0.3508], ["Si", 0.7513, 0.9973, 0.3518], ["Si", 0.5026, 0.7486, 0.3512], ["Si", 0.75, 0.4985, 0.3469], ["Si", 0.125, 0.125, 0.3057], ["Si", 0.375, 0.375, 0.3057], ["Si", 0.125, 0.625, 0.3057], ["Si", 0.375, 0.875, 0.3057], ["Si", 0.625, 0.125, 0.3057], ["Si", 0.875, 0.375, 0.3057], ["Si", 0.625, 0.625, 0.3057], ["Si", 0.875, 0.875, 0.3057], ["Si", 0.0, 0.0, 0.262], ["Si", 0.25, 0.25, 0.262], ["Si", 0.0, 0.5, 0.262], ["Si", 0.25, 0.75, 0.262], ["Si", 0.5, 0.0, 0.262], ["Si", 0.75, 0.25, 0.262], ["Si", 0.5, 0.5, 0.262], ["Si", 0.75, 0.75, 0.262], ["Si", 0.125, 0.375, 0.2184], ["Si", 0.375, 0.125, 0.2184], ["Si", 0.125, 0.875, 0.2184], ["Si", 0.375, 0.625, 0.2184], ["Si", 0.625, 0.375, 0.2184], ["Si", 0.875, 0.125, 0.2184], ["Si", 0.625, 0.875, 0.2184], ["Si", 0.875, 0.625, 0.2184], ["Si", 0.0, 0.25, 0.1747], ["Si", 0.25, 0.0, 0.1747], ["Si", 0.0, 0.75, 0.1747], ["Si", 0.25, 0.5, 0.1747], ["Si", 0.5, 0.25, 0.1747], ["Si", 0.75, 0.0, 0.1747], ["Si", 0.5, 0.75, 0.1747], ["Si", 0.75, 0.5, 0.1747], ["Si", 0.125, 0.125, 0.131], ["Si", 0.375, 0.375, 0.131], ["Si", 0.125, 0.625, 0.131], ["Si", 0.375, 0.875, 0.131], ["Si", 0.625, 0.125, 0.131], ["Si", 0.875, 0.375, 0.131], ["Si", 0.625, 0.625, 0.131], ["Si", 0.875, 0.875, 0.131], ["Si", 0.9981, 0.0025, 0.0877], ["Si", 0.2496, 0.2499, 0.0872], ["Si", 0.9999, 0.5001, 0.0847], ["Si", 0.2496, 0.7482, 0.0854], ["Si", 0.4988, 0.0019, 0.0863], ["Si", 0.7482, 0.2528, 0.0851], ["Si", 0.4986, 0.5008, 0.0861], ["Si", 0.7507, 0.7492, 0.0875], ["Si", 0.1255, 0.3696, 0.0415], ["Si", 0.3736, 0.1264, 0.0421], ["Si", 0.122, 0.8777, 0.0439], ["Si", 0.373, 0.6217, 0.0401], ["Si", 0.6221, 0.3782, 0.0401], ["Si", 0.8786, 0.1294, 0.0423], ["Si", 0.6232, 0.8725, 0.0442], ["Si", 0.8737, 0.6291, 0.041], ["Si", 0.0255, 0.2249, 0.9951], ["Si", 0.2306, 0.0152, 0.9997], ["Si", 0.9782, 0.7798, 0.9987], ["Si", 0.2661, 0.4736, 0.9966], ["Si", 0.4754, 0.2708, 0.9968], ["Si", 0.7659, 0.9837, 0.0033], ["Si", 0.5185, 0.7328, 0.9984], ["Si", 0.7256, 0.5277, 0.9973], ["O", 0.9712, 0.7772, 0.7199], ["O", 0.7958, 0.3181, 0.6332], ["O", 0.341, 0.578, 0.6355], ["O", 0.3319, 0.8902, 0.7954], ["O", 0.4435, 0.4242, 0.8524], ["O", 0.3965, 0.8806, 0.6651], ["Si", 0.0225, 0.8095, 0.5911], ["O", 0.9747, 0.2725, 0.9499], ["O", 0.0612, 0.3614, 0.8595], ["O", 0.0287, 0.7398, 0.9527], ["Sc", 0.4898, 0.6423, 0.5995], ["O", 0.2461, 0.3827, 0.674], ["O", 0.04, 0.9531, 0.5811], ["O", 0.6308, 0.293, 0.5567], ["Sc", 0.3964, 0.3044, 0.8993], ["Si", 0.3774, 0.8756, 0.9242], ["Sc", 0.385, 0.4525, 0.7931], ["O", 0.3101, 0.7947, 0.8893], ["Sc", 0.9838, 0.0725, 0.5385], ["O", 0.771, 0.9343, 0.6798], ["O", 0.8723, 0.885, 0.9844], ["O", 0.5176, 0.2196, 0.95], ["Sc", 0.3665, 0.9114, 0.7316], ["O", 0.9828, 0.3837, 0.6812], ["O", 0.2731, 0.2092, 0.8741], ["Sc", 0.6383, 0.1169, 0.5268], ["O", 0.7594, 0.3692, 0.7114], ["Sc", 0.1674, 0.256, 0.8214], ["O", 0.7091, 0.266, 0.7939], ["O", 0.0145, 0.5512, 0.4796], ["O", 0.2079, 0.5022, 0.5433], ["O", 0.9731, 0.4221, 0.7711], ["Sc", 0.1149, 0.401, 0.727], ["O", 0.6218, 0.5159, 0.5951], ["O", 0.9218, 0.5425, 0.8863], ["O", 0.1118, 0.5889, 0.7024], ["O", 0.6468, 0.6112, 0.4567], ["O", 0.3833, 0.5728, 0.7436], ["O", 0.0033, 0.8837, 0.8296], ["O", 0.6829, 0.5221, 0.8724], ["O", 0.808, 0.6069, 0.6659], ["Sc", 0.4049, 0.4621, 0.6894], ["Sc", 0.8379, 0.9328, 0.9128], ["O", 0.173, 0.2332, 0.7455], ["O", 0.9916, 0.0327, 0.9001], ["Sc", 0.7179, 0.6885, 0.8447], ["O", 0.0463, 0.4885, 0.6039], ["O", 0.3643, 0.3378, 0.5828], ["Sc", 0.9855, 0.5923, 0.6521], ["Sc", 0.4714, 0.9197, 0.6101], ["O", 0.1312, 0.1202, 0.9853], ["O", 0.7917, 0.3276, 0.8831], ["O", 0.2061, 0.4328, 0.7934], ["O", 0.2868, 0.9485, 0.9578], ["Sc", 0.0796, 0.6009, 0.9172], ["Si", 0.7947, 0.0444, 0.7131], ["O", 0.0026, 0.2613, 0.5484], ["O", 0.8327, 0.6286, 0.7952], ["O", 0.197, 0.9842, 0.8541], ["O", 0.8299, 0.4467, 0.5417], ["Si", 0.1034, 0.7162, 0.731], ["Sc", 0.8016, 0.4561, 0.7711], ["Sc", 0.7545, 0.7823, 0.6472], ["Sc", 0.3727, 0.0408, 0.8398], ["Sc", 0.681, 0.476, 0.6553], ["Sc", 0.0098, 0.7499, 0.4874], ["O", 0.5494, 0.72, 0.814], ["O", 0.5249, 0.0849, 0.5868], ["Sc", 0.3597, 0.4127, 0.5232], ["O", 0.1313, 0.1281, 0.4529], ["O", 0.7168, 0.2135, 0.4791], ["O", 0.0658, 0.7327, 0.5474], ["O", 0.3377, 0.1742, 0.7972], ["O", 0.599, 0.4692, 0.7764], ["Sc", 0.6215, 0.3585, 0.8428], ["O", 0.1059, 0.747, 0.629], ["O", 0.8885, 0.7631, 0.6057], ["O", 0.3491, 0.7886, 0.5872], ["O", 0.6213, 0.63, 0.9845], ["O", 0.3705, 0.3715, 0.9779], ["Sc", 0.2649, 0.6816, 0.5407], ["Sc", 0.6027, 0.0947, 0.909], ["Sc", 0.2071, 0.7988, 0.8347], ["O", 0.4709, 0.7958, 0.9545], ["O", 0.4313, 0.5925, 0.5409], ["O", 0.364, 0.0886, 0.7169], ["Sc", 0.5477, 0.6381, 0.747], ["O", 0.7528, 0.057, 0.8698], ["Si", 0.7994, 0.4701, 0.9006], ["O", 0.0188, 0.1393, 0.8296], ["O", 0.7795, 0.4767, 0.9521], ["O", 0.2205, 0.7982, 0.7144], ["O", 0.1443, 0.6353, 0.861], ["Sc", 0.2255, 0.4361, 0.6143], ["O", 0.8097, 0.0985, 0.5525], ["O", 0.2092, 0.7294, 0.4796], ["O", 0.6008, 0.7915, 0.6105], ["O", 0.5184, 0.4343, 0.4845], ["O", 0.5345, 0.2108, 0.8662], ["O", 0.4588, 0.982, 0.8992], ["Si", 0.5779, 0.8559, 0.7934], ["O", 0.7287, 0.8574, 0.8012], ["Sc", 0.0201, 0.4515, 0.5401], ["O", 0.5597, 0.5872, 0.6843], ["Sc", 0.905, 0.8171, 0.7788], ["O", 0.2848, 0.3011, 0.4808], ["Sc", 0.6047, 0.2768, 0.7358], ["O", 0.8793, 0.3717, 0.4486], ["O", 0.8777, 0.1557, 0.691], ["Sc", 0.8259, 0.2801, 0.5709], ["Si", 0.3173, 0.1981, 0.7463], ["O", 0.4127, 0.3206, 0.7412], ["O", 0.5486, 0.9954, 0.8094], ["O", 0.6652, 0.1092, 0.7286], ["O", 0.775, 0.7852, 0.8911], ["Sc", 0.7285, 0.0701, 0.8059], ["Sc", 0.5131, 0.2584, 0.6068], ["O", 0.8315, 0.7598, 0.4767], ["Sc", 0.6526, 0.4708, 0.5339], ["O", 0.541, 0.3381, 0.6662], ["Sc", 0.9552, 0.2341, 0.8879], ["O", 0.5394, 0.8311, 0.743], ["O", 0.1019, 0.696, 0.7825], ["Si", 0.8635, 0.2989, 0.6797], ["O", 0.7166, 0.0264, 0.9561], ["O", 0.0022, 0.9543, 0.4842], ["O", 0.3805, 0.8718, 0.4503], ["O", 0.858, 0.0045, 0.7586], ["Sc", 0.274, 0.7507, 0.6527], ["O", 0.2024, 0.5194, 0.9534], ["Sc", 0.0524, 0.5203, 0.8231], ["Si", 0.0514, 0.0092, 0.8529], ["O", 0.54, 0.0181, 0.4866]]}, "structure_after_r2scan": {"lattice_angstrom": [[10.88, 0.0, 0.0], [0.0, 10.88, 0.0], [0.0, 0.0, 31.139]], "sites_fractional": [["Si", 0.0321, 0.023, 0.4375], ["Si", 0.2294, 0.2374, 0.4391], ["Si", 0.9729, 0.4846, 0.4355], ["Si", 0.2753, 0.7765, 0.4345], ["Si", 0.484, 0.9784, 0.4416], ["Si", 0.7729, 0.2709, 0.4368], ["Si", 0.5376, 0.5127, 0.4396], ["Si", 0.7381, 0.7216, 0.4366], ["Si", 0.1236, 0.3771, 0.395], ["Si", 0.3774, 0.126, 0.3979], ["Si", 0.1307, 0.879, 0.3917], ["Si", 0.3827, 0.6205, 0.3979], ["Si", 0.631, 0.3738, 0.3923], ["Si", 0.8794, 0.1232, 0.3957], ["Si", 0.6259, 0.872, 0.3973], ["Si", 0.8722, 0.6222, 0.3896], ["Si", 0.0004, 0.2505, 0.35], ["Si", 0.256, 0.0065, 0.3493], ["Si", 0.0013, 0.7517, 0.3493], ["Si", 0.2522, 0.501, 0.3516], ["Si", 0.4989, 0.249, 0.3509], ["Si", 0.7504, 0.9982, 0.3518], ["Si", 0.5018, 0.7493, 0.3511], ["Si", 0.7488, 0.4979, 0.347], ["Si", 0.125, 0.125, 0.3057], ["Si", 0.375, 0.375, 0.3057], ["Si", 0.125, 0.625, 0.3057], ["Si", 0.375, 0.875, 0.3057], ["Si", 0.625, 0.125, 0.3057], ["Si", 0.875, 0.375, 0.3057], ["Si", 0.625, 0.625, 0.3057], ["Si", 0.875, 0.875, 0.3057], ["Si", 0.0, 0.0, 0.262], ["Si", 0.25, 0.25, 0.262], ["Si", 0.0, 0.5, 0.262], ["Si", 0.25, 0.75, 0.262], ["Si", 0.5, 0.0, 0.262], ["Si", 0.75, 0.25, 0.262], ["Si", 0.5, 0.5, 0.262], ["Si", 0.75, 0.75, 0.262], ["Si", 0.125, 0.375, 0.2184], ["Si", 0.375, 0.125, 0.2184], ["Si", 0.125, 0.875, 0.2184], ["Si", 0.375, 0.625, 0.2184], ["Si", 0.625, 0.375, 0.2184], ["Si", 0.875, 0.125, 0.2184], ["Si", 0.625, 0.875, 0.2184], ["Si", 0.875, 0.625, 0.2184], ["Si", 0.0, 0.25, 0.1747], ["Si", 0.25, 0.0, 0.1747], ["Si", 0.0, 0.75, 0.1747], ["Si", 0.25, 0.5, 0.1747], ["Si", 0.5, 0.25, 0.1747], ["Si", 0.75, 0.0, 0.1747], ["Si", 0.5, 0.75, 0.1747], ["Si", 0.75, 0.5, 0.1747], ["Si", 0.125, 0.125, 0.131], ["Si", 0.375, 0.375, 0.131], ["Si", 0.125, 0.625, 0.131], ["Si", 0.375, 0.875, 0.131], ["Si", 0.625, 0.125, 0.131], ["Si", 0.875, 0.375, 0.131], ["Si", 0.625, 0.625, 0.131], ["Si", 0.875, 0.875, 0.131], ["Si", 0.9983, 0.002, 0.0882], ["Si", 0.2489, 0.2494, 0.0872], ["Si", 0.9993, 0.4994, 0.0849], ["Si", 0.2498, 0.7486, 0.0863], ["Si", 0.4987, 0.0017, 0.0871], ["Si", 0.7483, 0.2535, 0.0854], ["Si", 0.5, 0.5008, 0.0862], ["Si", 0.7525, 0.747, 0.0878], ["Si", 0.1216, 0.3676, 0.0417], ["Si", 0.3745, 0.126, 0.0424], ["Si", 0.1226, 0.8769, 0.0446], ["Si", 0.3727, 0.6229, 0.0411], ["Si", 0.6252, 0.3799, 0.0394], ["Si", 0.8776, 0.1288, 0.0432], ["Si", 0.6235, 0.8716, 0.0461], ["Si", 0.8739, 0.6262, 0.04], ["Si", 0.0221, 0.221, 0.9954], ["Si", 0.2294, 0.0158, 0.0013], ["Si", 0.9775, 0.7808, 0.0], ["Si", 0.2638, 0.4745, 0.9995], ["Si", 0.4738, 0.2748, 0.9989], ["Si", 0.7649, 0.9824, 0.0056], ["Si", 0.5201, 0.7335, 0.001], ["Si", 0.7259, 0.5288, 0.9946], ["O", 0.9713, 0.7762, 0.7295], ["O", 0.7906, 0.337, 0.635], ["O", 0.3314, 0.593, 0.6368], ["O", 0.3655, 0.8875, 0.7964], ["O", 0.4408, 0.425, 0.854], ["O", 0.381, 0.887, 0.6624], ["Si", 0.01, 0.829, 0.5879], ["O", 0.9668, 0.2598, 0.9495], ["O", 0.0589, 0.3489, 0.8602], ["O", 0.0255, 0.7455, 0.9529], ["Sc", 0.473, 0.6564, 0.597], ["O", 0.2381, 0.3988, 0.6763], ["O", 0.0528, 0.9689, 0.5784], ["O", 0.6273, 0.3028, 0.559], ["Sc", 0.3944, 0.3031, 0.8997], ["Si", 0.3842, 0.8838, 0.9275], ["Sc", 0.3869, 0.4605, 0.7936], ["O", 0.3272, 0.8056, 0.8895], ["Sc", 0.9804, 0.0842, 0.5373], ["O", 0.7689, 0.9467, 0.6749], ["O", 0.8712, 0.8853, 0.9861], ["O", 0.5166, 0.2274, 0.9516], ["Sc", 0.3654, 0.9215, 0.726], ["O", 0.9732, 0.4027, 0.6857], ["O", 0.2732, 0.1973, 0.8738], ["Sc", 0.6331, 0.1261, 0.5273], ["O", 0.751, 0.3887, 0.7133], ["Sc", 0.1607, 0.2469, 0.8209], ["O", 0.6871, 0.2525, 0.7922], ["O", 0.0084, 0.557, 0.4805], ["O", 0.199, 0.5093, 0.5444], ["O", 0.9645, 0.4633, 0.7751], ["Sc", 0.1118, 0.4163, 0.7299], ["O", 0.6087, 0.5327, 0.5943], ["O", 0.9331, 0.5422, 0.8844], ["O", 0.1174, 0.6032, 0.7037], ["O", 0.6422, 0.6148, 0.4567], ["O", 0.3868, 0.5832, 0.7462], ["O", 0.9489, 0.889, 0.8233], ["O", 0.7017, 0.5258, 0.8614], ["O", 0.8064, 0.6316, 0.6559], ["Sc", 0.3991, 0.4834, 0.6909], ["Sc", 0.8351, 0.9279, 0.9146], ["O", 0.1607, 0.2428, 0.7451], ["O", 0.9923, 0.015, 0.8963], ["Sc", 0.6876, 0.7092, 0.8445], ["O", 0.0432, 0.4955, 0.6061], ["O", 0.3608, 0.3498, 0.5836], ["Sc", 0.9829, 0.5912, 0.6559], ["Sc", 0.4489, 0.9322, 0.6063], ["O", 0.1308, 0.1195, 0.9856], ["O", 0.7926, 0.3292, 0.8814], ["O", 0.2061, 0.4265, 0.7953], ["O", 0.2831, 0.9476, 0.959], ["Sc", 0.0812, 0.6052, 0.9199], ["Si", 0.7711, 0.0627, 0.7069], ["O", 0.9966, 0.2726, 0.5497], ["O", 0.7551, 0.6564, 0.7776], ["O", 0.1781, 0.9568, 0.8415], ["O", 0.8235, 0.456, 0.5443], ["Si", 0.1078, 0.7236, 0.7365], ["Sc", 0.7876, 0.4782, 0.7719], ["Sc", 0.7464, 0.8048, 0.6369], ["Sc", 0.363, 0.0484, 0.8435], ["Sc", 0.6747, 0.4972, 0.6539], ["Sc", 0.0002, 0.7579, 0.4864], ["O", 0.5188, 0.7251, 0.8166], ["O", 0.5134, 0.0967, 0.5867], ["Sc", 0.3508, 0.421, 0.523], ["O", 0.1263, 0.1323, 0.4547], ["O", 0.7107, 0.2245, 0.4805], ["O", 0.0575, 0.7419, 0.5471], ["O", 0.321, 0.163, 0.7951], ["O", 0.5872, 0.4635, 0.7784], ["Sc", 0.6177, 0.3573, 0.8409], ["O", 0.0727, 0.7608, 0.6301], ["O", 0.8637, 0.818, 0.591], ["O", 0.3249, 0.7977, 0.5866], ["O", 0.6192, 0.6307, 0.9846], ["O", 0.3677, 0.3737, 0.9805], ["Sc", 0.2498, 0.6903, 0.5383], ["Sc", 0.6056, 0.1039, 0.9129], ["Sc", 0.24, 0.7793, 0.8347], ["O", 0.4741, 0.8029, 0.9578], ["O", 0.4161, 0.6048, 0.5394], ["O", 0.3483, 0.0981, 0.7137], ["Sc", 0.5598, 0.6517, 0.7501], ["O", 0.7569, 0.0682, 0.8747], ["Si", 0.8052, 0.474, 0.8957], ["O", 0.012, 0.1317, 0.8276], ["O", 0.7736, 0.4875, 0.9467], ["O", 0.2129, 0.8152, 0.7156], ["O", 0.1612, 0.632, 0.8654], ["Sc", 0.2219, 0.4439, 0.6154], ["O", 0.8058, 0.1096, 0.5533], ["O", 0.1986, 0.7352, 0.4776], ["O", 0.58, 0.8081, 0.6067], ["O", 0.5118, 0.4419, 0.4856], ["O", 0.5322, 0.2149, 0.8687], ["O", 0.4596, 0.9944, 0.9035], ["Si", 0.5264, 0.8704, 0.7967], ["O", 0.6892, 0.8715, 0.8075], ["Sc", 0.0128, 0.4615, 0.5411], ["O", 0.5607, 0.6013, 0.6873], ["Sc", 0.8517, 0.8383, 0.7719], ["O", 0.2785, 0.305, 0.4818], ["Sc", 0.5922, 0.289, 0.7342], ["O", 0.8764, 0.376, 0.4503], ["O", 0.8708, 0.1726, 0.6926], ["Sc", 0.8216, 0.2884, 0.5729], ["Si", 0.3048, 0.204, 0.7452], ["O", 0.4007, 0.3256, 0.7426], ["O", 0.5325, 0.0181, 0.813], ["O", 0.6398, 0.1333, 0.7096], ["O", 0.7546, 0.7868, 0.894], ["Sc", 0.7126, 0.069, 0.8118], ["Sc", 0.5079, 0.2696, 0.6083], ["O", 0.8234, 0.7657, 0.4761], ["Sc", 0.6476, 0.4779, 0.5344], ["O", 0.5311, 0.3613, 0.6661], ["Sc", 0.9468, 0.2189, 0.8872], ["O", 0.5332, 0.8427, 0.7436], ["O", 0.1382, 0.688, 0.7856], ["Si", 0.8538, 0.3161, 0.682], ["O", 0.7147, 0.0257, 0.9585], ["O", 0.9937, 0.9603, 0.4841], ["O", 0.3762, 0.8755, 0.4525], ["O", 0.8097, 0.0169, 0.7551], ["Sc", 0.249, 0.7618, 0.6517], ["O", 0.1988, 0.5222, 0.9566], ["Sc", 0.0676, 0.5141, 0.8278], ["Si", 0.0336, 0.9924, 0.8463], ["O", 0.5371, 0.0237, 0.4872]]}, "definitions": "The barrier for holes is the channel's valence edge less the insulator's, and that for electrons is the insulator's conduction edge less the channel's. By our own rule, the glass's valence edge passes over one filled level for every 20 anions, which in oxides usually puts it 0.2 to 0.7 eV under the highest, and with nitrogen can put it further. Its conduction edge passes over up to as many empty levels that are spread over fewer than ten atoms.", "run_times": ["r²SCAN and HSE06 on the channel's crystal in our DFT code (8 atoms): 26 s on 16 vCPUs (Intel Xeon).", "melt, quench and vibrations of the glass with PET-MAD, 6 runs (104 atoms): 2,207 to 3,698 s each on 4 vCPUs (AMD EPYC).", "r²SCAN relaxation of the glass in our DFT code, 6 runs (104 atoms): 106 to 353 s each on 16 vCPUs (AMD EPYC, Intel Xeon).", "levels of the glass in our DFT code, once with HSE06 and twice with dielectric-dependent PBE0, 6 runs (104 atoms): 241 to 476 s each on 16 vCPUs (AMD EPYC, Intel Xeon).", "melt and quench of the insulator on the channel with PET-MAD, 10 runs (221 atoms): 1,011 to 1,446 s each on 16 vCPUs (AMD EPYC).", "r²SCAN relaxation of the stack in our DFT code, 10 runs (221 atoms): 116 to 209 s each on 16 vCPUs (Intel Xeon)."]}